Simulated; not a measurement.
{"formula": "Sr3AsN", "space_group": "Pm-3m", "property": "lattice thermal conductivity", "of": {"temperature_K": 300}, "method": {"name": "harmonic phonons by finite displacements in r²SCAN+rVV10", "program": "Our DFT code for the forces and phonopy 4.13 for the interpolation, with our own scripts for the force constants and sums", "known_error": "In our tests of r²SCAN, 11 of 136 crystals with a measured structure had an imaginary mode, and in 7 crystals whose lowest mode was at 20i to 73i cm⁻¹, VASP's lay within 9 cm⁻¹ of it."}, "caution": "Some of these results are doubtful; see the notes after them.", "structure": {"cell": {"a": 5.065}, "sites": [["Sr", "3c", 0, 0.5, 0.5], ["As", "1a", 0, 0, 0], ["N", "1b", 0.5, 0.5, 0.5]], "relaxed_in": "r²SCAN+rVV10", "starting_structure": "a calculated one from the Materials Project"}, "values": {"conductivity_W_per_m_K": null}, "ground_state": {"method": "r²SCAN+rVV10", "program": "our DFT code", "energy_above_hull_meV_per_atom": 27, "magnetic_order": "none"}, "notes_on_the_results": {"notes": ["No conductivity was calculated, since the Boltzmann equation needs every phonon to be real.", "There are imaginary modes at 3 of the 6 wavevectors that were calculated. The lowest calculated mode is 49i cm⁻¹ at M. It has 100% of its kinetic energy on Sr. Sr moves furthest. So the crystal would distort at 0 K, unless zero-point motion prevents it. Heat can make such a structure stable, which harmonic phonons can't show.", "The remaining notes are on the crystal's structure and ground state.", "The crystal lies 27 meV per atom above another structure of this formula, one built by analogy with a form of Ca₃AsN, in space group Pnma.", "At its size, the gap in r²SCAN+rVV10 is typically 20 to 40% too narrow, by our tests, and can be under half the real one."]}, "run_times": {"this_property": ["Our DFT code, r²SCAN+rVV10 single point (5 atoms, 8×8×8 k-mesh): 10 s on 4 vCPUs (Intel Xeon).", "Our DFT code, r²SCAN+rVV10 single point, 15 runs: from 10 s (10 atoms, 256 k-points) to 64 s (20 atoms, 128 k-points) on 16 vCPUs, summing to 8.0 min.", "Our DFT code, r²SCAN DFPT permittivity and Born charges with their ground state (5 atoms, 500 k-points, further k-points of its own for the field's response): 7 s on 16 vCPUs (AMD EPYC).", "phonopy, phonon spectrum and thermal properties from given force constants (5 atoms): 1 s on 4 vCPUs (AMD EPYC).", "phonopy, phonon density of states from given force constants (5 atoms): 1 s on 4 vCPUs (AMD EPYC).", "Together these used 2.2 vCPU-hours."]}}